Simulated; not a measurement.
{"material": "VNi₂Ga on 6H-SiC(000-1)", "family": "contacts to silicon carbide", "design": {"semiconductor": "6H-SiC", "face": "(000-1)", "contact": "VNi2Ga"}, "name": "VNi₂Ga on 6H-SiC(000-1)", "semiconductor": "6H-SiC", "semiconductor_face": "(000-1)", "contact": "VNi2Ga", "contact_structure": "relaxed from COD 1522462", "contact_space_group": "Fm-3m", "spin": "none, so any magnetic order is left out", "terminating_element": null, "segregated_element": null, "method": "Periodic cells of alternating semiconductor and contact, each with two interfaces and its own orientation of the contact, which takes the strain. The learned potential PET-MAD chose each cell's endings and arrangement. Our DFT code then relaxed all but the semiconductor's middle in r²SCAN (PAW, 480 eV). A barrier joins r²SCAN's Fermi level to the bulk's HSE06 band edges through the electrostatic potential in that middle, with spin–orbit coupling in the valence edge. It is the named face's, and the interface energy is the mean of that face's and the opposite one's. The interface energy is against the bulk semiconductor and the strained contact, whose strain energy is the learned potential's, at the chemical potentials given, which are in the middle of any range that is left free, and against the pure element for any added atoms. That with no reservoir has each cell at the potentials that favour it least, of those that the two crystals allow. A relaxation has settled once its forces are under 0.12 eV/Å and the next step promises under 0.03 eV, or once they are under 0.35 eV/Å and two steps have gained under 0.03 eV.", "check_against_measurements": {"summary": "This method failed its comparison with measurements on such contacts. Against 8 published barriers of cleanly laid or reacted contacts on bare 6H-SiC, it was 0.39 eV off (root mean square), and 0.18 eV too high on average. Seven more, on oxygen-covered 3C-SiC, were 0.71 eV too low. Over all 15, the difference between two contacts was 0.51 eV off, which is worse than the 0.41 eV of predicting none, and had the right sign in only 12 of 23 pairs that differ by 0.2 eV or more. Most compounds, and interface energies, are unchecked. The calculated gaps are 0.11 to 0.14 eV under the measured ones in Hara's thesis (Kyoto University). So these values are this method's, and aren't known to be a real contact's.", "properties": {}}, "notes": ["with one cell, the barrier is that of the arrangement found, and another search could give a different one", "on this polar face the barrier is rough, as the potential's slope in the semiconductor's middle is followed in a straight line to the face", "every interface is clean and at 0 K; the search lets the outer 3 to 4 Å of each crystal mix, which for a reactive metal can take up most or all of the contact, as that may be only 11 Å thick", "the search is short and can miss the lowest arrangement, and the barriers have no image lowering or band bending", "the k-mesh is shifted to leave out the zone's centre, so states at a band's very edge aren't sampled; a negative barrier means that the Fermi level lies in the band, and its size is rough", "VASP supplied the band edges' small steps from the k-mesh to the true extrema, and the spin–orbit shift", "the search could add or remove outer atoms, so the element that meets the contact needn't be the one that usually ends this face"], "electron_barrier_eV": 1.25, "hole_barrier_eV": 1.66, "hse06_band_gap_eV": 2.91, "interface_energy_J_per_m2": 1.53, "interface_energy_with_no_reservoir_J_per_m2": 2.21, "values_are": "means over the cells", "cells_without_a_result": 0, "barrier_standard_error_eV": 0.27, "barrier_standard_error_is": "from the 0.27 eV by which such a contact's cells usually scatter", "chemical_potentials_against_the_elements_eV": {"Si": -0.36, "C": -0.36, "V": -0.41, "Ni": -0.2, "Ga": -0.41}, "cells": [{"contact_face": "(111)", "contact_strains_percent": [0.3, 0.3], "area_angstrom2": 57.4, "formula": "C56Ga16Ni37Si63V15", "electron_barrier_eV": 1.25, "hole_barrier_eV": 1.66, "interface_energy_J_per_m2": 1.53, "rough_electron_barrier_at_the_opposite_face_eV": 0.6, "k_mesh": [4, 4, 1], "largest_force_eV_per_angstrom": 0.127, "relaxation_settled": true, "thickest_mixed_layer_angstrom": 0.0, "contact_atoms": 68, "contact_atoms_over_3.6_angstrom_from_the_semiconductors": 45, "structure_from_the_learned_potential": {"lattice_angstrom": [[6.153, 5.329, 0.0], [-7.692, 2.664, 0.0], [1.366, -1.807, 36.023]], "species": ["V", "V", "V", "V", "Ni", "Ni", "Ni", "Ni", "Ga", "Ga", "Ga", "Ga", "Ni", "Ni", "Ni", "Ni", "Ni", "Si", "Si", "Si", "Si", "Si", "Si", "Si", "C", "C", "C", "C", "C", "C", "C", "Si", "Si", "Si", "Si", "Si", "Si", "Si", "C", "C", "C", "C", "C", "C", "C", "Si", "Si", "Si", "Si", "Si", "Si", "Si", "C", "C", "C", "C", "C", "C", "C", "Si", "Si", "Si", "Si", "Si", "Si", "Si", "C", "C", "C", "C", "C", "C", "C", "Si", "Si", "Si", "Si", "Si", "Si", "Si", "C", "C", "C", "C", "C", "C", "C", "Si", "Si", "Si", "Si", "Si", "Si", "Si", "C", "C", "C", "C", "C", "C", "C", "Si", "Si", "Si", "Si", "Si", "Si", "Si", "C", "C", "C", "C", "C", "C", "C", "Si", "Si", "Si", "Si", "Si", "Si", "Si", "C", "C", "C", "C", "C", "C", "C", "Si", "Si", "Si", "Si", "Si", "Si", "Si", "Ni", "Ni", "Ni", "Ni", "V", "V", "V", "Ni", "Ni", "Ni", "Ni", "Ga", "Ga", "Ga", "Ga", "Ni", "Ni", "Ni", "Ni", "V", "V", "V", "V", "Ni", "Ni", "Ni", "Ni", "Ga", "Ga", "Ga", "Ga", "Ni", "Ni", "Ni", "Ni", "V", "V", "V", "V", "Ni", "Ni", "Ni", "Ni", "Ga", "Ga", "Ga", "Ga", "Ni", "Ni", "Ni", "Ni"], "cartesian_positions_angstrom": [[-4.608, 2.654, -14.612], [-0.816, 1.311, -14.547], [2.344, 3.971, -14.547], [-1.537, 5.375, -14.532], [-0.004, 3.551, -14.092], [-3.905, 4.798, -13.67], [-0.677, 7.566, -13.687], [3.029, 6.289, -13.666], [4.615, 4.435, -13.153], [0.836, 5.658, -12.902], [-2.243, 3.23, -12.9], [1.391, 1.781, -12.883], [-4.617, 2.668, -12.229], [-1.146, 1.21, -12.061], [2.595, 3.75, -12.068], [-1.435, 5.779, -12.015], [-0.01, 3.565, -11.743], [4.615, 4.44, -10.511], [-3.162, 1.837, -10.476], [-4.626, 4.336, -10.476], [0.093, 7.151, -10.468], [0.044, 1.78, -10.278], [1.512, 4.483, -10.277], [-1.563, 4.404, -10.274], [-1.58, 0.892, -9.865], [3.091, 3.515, -9.866], [-1.516, 6.252, -9.85], [-3.083, 3.554, -9.706], [1.542, 6.223, -9.704], [-6.154, 3.552, -9.702], [-0.002, 3.555, -9.656], [-1.551, 0.89, -7.913], [3.083, 3.542, -7.915], [-1.53, 6.23, -7.91], [-3.083, 3.549, -7.837], [1.539, 6.226, -7.837], [-6.146, 3.551, -7.836], [0.0, 3.554, -7.797], [3.082, 5.317, -7.279], [-3.068, 5.34, -7.278], [6.14, 5.333, -7.277], [-1.543, 2.65, -7.244], [-0.009, 5.342, -7.243], [1.555, 2.669, -7.243], [-4.615, 2.666, -7.218], [-4.613, 2.665, -5.332], [-3.072, 5.337, -5.359], [-1.54, 2.657, -5.342], [-0.005, 5.336, -5.341], [-0.006, 0.0, -5.359], [1.548, 2.668, -5.341], [3.083, 5.324, -5.359], [-6.158, 3.552, -4.725], [3.083, 3.554, -4.724], [-3.073, 3.559, -4.725], [-1.54, 6.222, -4.724], [-1.539, 0.884, -4.724], [0.001, 3.553, -4.725], [1.543, 6.212, -4.725], [-6.153, 3.553, -2.831], [3.077, 3.553, -2.831], [-3.077, 3.553, -2.831], [-1.538, 6.217, -2.831], [-1.538, 0.888, -2.831], [0.0, 3.553, -2.831], [1.538, 6.217, -2.831], [0.0, 1.776, -2.204], [1.538, 4.441, -2.204], [-4.615, 4.441, -2.204], [4.615, 4.441, -2.204], [-3.077, 1.776, -2.204], [-1.538, 4.441, -2.204], [0.0, 7.105, -2.204], [0.0, 1.776, -0.317], [1.538, 4.441, -0.317], [-4.615, 4.441, -0.317], [4.615, 4.441, -0.317], [-3.077, 1.776, -0.317], [-1.538, 4.441, -0.317], [0.0, 7.105, -0.317], [-4.615, 2.664, 0.307], [-3.077, 5.329, 0.307], [-1.538, 2.664, 0.307], [0.0, 5.329, 0.307], [0.0, 0.0, 0.307], [1.538, 2.664, 0.307], [3.077, 5.329, 0.307], [-4.615, 2.664, 2.2], [-3.077, 5.329, 2.2], [-1.538, 2.664, 2.2], [0.0, 5.329, 2.2], [0.0, 0.0, 2.2], [1.538, 2.664, 2.2], [3.077, 5.329, 2.2], [0.0, 1.776, 2.831], [1.538, 4.441, 2.831], [-4.615, 4.441, 2.831], [4.615, 4.441, 2.831], [-3.077, 1.776, 2.831], [-1.538, 4.441, 2.831], [0.0, 7.105, 2.831], [0.005, 1.787, 4.724], [1.524, 4.436, 4.722], [-4.62, 4.44, 4.708], [4.614, 4.438, 4.735], [-3.073, 1.775, 4.709], [-1.528, 4.43, 4.722], [0.001, 7.099, 4.709], [-6.156, 3.547, 5.332], [3.05, 3.546, 5.346], [-3.076, 3.554, 5.324], [-1.523, 6.197, 5.346], [-1.528, 0.908, 5.349], [0.0, 3.551, 5.418], [1.542, 6.214, 5.331], [-3.09, 3.58, 7.196], [-6.171, 3.518, 7.208], [1.571, 6.215, 7.207], [3.024, 3.544, 7.232], [-1.514, 6.176, 7.233], [-1.517, 0.924, 7.235], [0.001, 3.551, 7.37], [-3.121, 5.35, 7.786], [-4.609, 2.664, 7.78], [3.116, 5.348, 7.792], [-1.536, 7.939, 7.806], [-1.603, 2.735, 7.952], [1.5, 2.564, 7.961], [0.092, 5.349, 7.955], [-3.367, 5.701, 9.62], [-4.518, 2.699, 9.62], [3.535, 5.374, 9.634], [-1.723, 7.546, 9.65], [-1.944, 3.061, 9.902], [1.357, 2.069, 9.92], [0.559, 5.507, 9.913], [2.306, 3.904, 10.795], [-0.854, 1.314, 10.808], [-1.516, 5.418, 10.786], [-6.199, 2.451, 11.053], [-3.613, 1.271, 11.356], [-4.022, 4.302, 11.375], [-0.069, 3.574, 11.543], [4.398, 4.432, 12.202], [-2.248, 2.949, 12.444], [1.45, 1.929, 12.425], [0.512, 5.72, 12.465], [-1.842, 5.271, 13.144], [-0.81, 1.194, 13.22], [2.165, 4.081, 13.21], [-4.809, 2.649, 13.234], [-4.114, 4.903, 14.015], [-0.19, 3.531, 13.998], [-0.934, 7.392, 14.019], [2.992, 6.258, 13.91], [1.349, 1.722, 14.808], [-2.487, 3.096, 14.838], [4.435, 4.422, 14.759], [0.625, 5.741, 14.843], [-1.709, 5.336, 15.582], [2.141, 3.899, 15.688], [-4.803, 2.641, 15.709], [-0.942, 1.316, 15.712], [-3.983, 4.843, 16.491], [-0.19, 3.554, 16.488], [-0.955, 7.506, 16.488], [2.905, 6.161, 16.412], [1.362, 1.752, 17.184], [-2.488, 3.002, 17.343], [4.419, 4.42, 17.302], [0.64, 5.783, 17.345], [-0.929, 1.285, 18.15], [-4.786, 2.653, 18.155], [2.121, 3.959, 18.14], [-1.707, 5.284, 18.061], [-3.96, 4.92, 18.987], [-0.241, 3.524, 18.996], [-0.917, 7.43, 18.987], [2.902, 6.189, 18.886], [1.376, 1.733, 19.62], [-2.528, 3.057, 19.841], [4.449, 4.462, 19.825], [0.638, 5.702, 19.836], [-0.903, 1.365, 20.645], [-4.854, 2.614, 20.671], [2.172, 3.897, 20.643], [-1.714, 5.299, 20.423]]}, "structure_relaxed_in_r2scan": {"lattice_angstrom": [[6.153, 5.329, 0.0], [-7.692, 2.664, 0.0], [1.344, -1.806, 36.03]], "species": ["V", "V", "V", "V", "Ni", "Ni", "Ni", "Ni", "Ga", "Ga", "Ga", "Ga", "Ni", "Ni", "Ni", "Ni", "Ni", "Si", "Si", "Si", "Si", "Si", "Si", "Si", "C", "C", "C", "C", "C", "C", "C", "Si", "Si", "Si", "Si", "Si", "Si", "Si", "C", "C", "C", "C", "C", "C", "C", "Si", "Si", "Si", "Si", "Si", "Si", "Si", "C", "C", "C", "C", "C", "C", "C", "Si", "Si", "Si", "Si", "Si", "Si", "Si", "C", "C", "C", "C", "C", "C", "C", "Si", "Si", "Si", "Si", "Si", "Si", "Si", "C", "C", "C", "C", "C", "C", "C", "Si", "Si", "Si", "Si", "Si", "Si", "Si", "C", "C", "C", "C", "C", "C", "C", "Si", "Si", "Si", "Si", "Si", "Si", "Si", "C", "C", "C", "C", "C", "C", "C", "Si", "Si", "Si", "Si", "Si", "Si", "Si", "C", "C", "C", "C", "C", "C", "C", "Si", "Si", "Si", "Si", "Si", "Si", "Si", "Ni", "Ni", "Ni", "Ni", "V", "V", "V", "Ni", "Ni", "Ni", "Ni", "Ga", "Ga", "Ga", "Ga", "Ni", "Ni", "Ni", "Ni", "V", "V", "V", "V", "Ni", "Ni", "Ni", "Ni", "Ga", "Ga", "Ga", "Ga", "Ni", "Ni", "Ni", "Ni", "V", "V", "V", "V", "Ni", "Ni", "Ni", "Ni", "Ga", "Ga", "Ga", "Ga", "Ni", "Ni", "Ni", "Ni"], "cartesian_positions_angstrom": [[-4.573, 2.665, -14.584], [-0.779, 1.306, -14.472], [2.34, 3.96, -14.503], [-1.531, 5.328, -14.471], [0.016, 3.534, -14.105], [-3.838, 4.807, -13.645], [-0.673, 7.567, -13.727], [3.01, 6.212, -13.686], [4.635, 4.426, -13.113], [0.816, 5.634, -12.932], [-2.226, 3.164, -12.969], [1.43, 1.785, -12.934], [-4.612, 2.654, -12.23], [-1.318, 1.185, -11.927], [2.635, 3.665, -11.999], [-1.363, 5.886, -11.917], [-0.021, 3.542, -11.747], [4.622, 4.437, -10.456], [-3.167, 1.839, -10.494], [-4.632, 4.332, -10.504], [0.113, 7.144, -10.49], [0.049, 1.767, -10.275], [1.516, 4.483, -10.278], [-1.566, 4.399, -10.279], [-1.573, 0.886, -9.825], [3.095, 3.514, -9.845], [-1.516, 6.244, -9.821], [-3.088, 3.556, -9.718], [1.551, 6.216, -9.702], [-6.15, 3.542, -9.712], [0.002, 3.548, -9.677], [-1.555, 0.889, -7.905], [3.084, 3.535, -7.91], [-1.525, 6.229, -7.906], [-3.084, 3.554, -7.851], [1.544, 6.219, -7.843], [-6.149, 3.545, -7.848], [-0.001, 3.551, -7.818], [3.081, 5.31, -7.267], [-3.064, 5.338, -7.269], [6.14, 5.332, -7.267], [-1.545, 2.653, -7.244], [-0.006, 5.335, -7.239], [1.55, 2.664, -7.245], [-4.614, 2.662, -7.223], [-4.614, 2.664, -5.34], [-3.074, 5.336, -5.361], [-1.543, 2.657, -5.346], [-0.004, 5.335, -5.344], [-0.008, -0.002, -5.36], [1.549, 2.662, -5.347], [3.084, 5.321, -5.36], [-6.159, 3.548, -4.723], [3.081, 3.552, -4.722], [-3.076, 3.558, -4.723], [-1.54, 6.22, -4.722], [-1.54, 0.885, -4.722], [0.002, 3.55, -4.727], [1.545, 6.212, -4.723], [-6.153, 3.553, -2.831], [3.077, 3.553, -2.831], [-3.077, 3.553, -2.831], [-1.538, 6.217, -2.831], [-1.538, 0.888, -2.831], [0.0, 3.553, -2.831], [1.538, 6.217, -2.831], [0.0, 1.776, -2.204], [1.538, 4.441, -2.204], [-4.615, 4.441, -2.204], [4.615, 4.441, -2.204], [-3.077, 1.776, -2.204], [-1.538, 4.441, -2.204], [0.0, 7.105, -2.204], [0.0, 1.776, -0.317], [1.538, 4.441, -0.317], [-4.615, 4.441, -0.317], [4.615, 4.441, -0.317], [-3.077, 1.776, -0.317], [-1.538, 4.441, -0.317], [0.0, 7.105, -0.317], [-4.615, 2.664, 0.307], [-3.077, 5.329, 0.307], [-1.538, 2.664, 0.307], [0.0, 5.329, 0.307], [0.0, 0.0, 0.307], [1.538, 2.664, 0.307], [3.077, 5.329, 0.307], [-4.615, 2.664, 2.2], [-3.077, 5.329, 2.2], [-1.538, 2.664, 2.2], [0.0, 5.329, 2.2], [0.0, 0.0, 2.2], [1.538, 2.664, 2.2], [3.077, 5.329, 2.2], [0.0, 1.776, 2.831], [1.538, 4.441, 2.831], [-4.615, 4.441, 2.831], [4.615, 4.441, 2.831], [-3.077, 1.776, 2.831], [-1.538, 4.441, 2.831], [0.0, 7.105, 2.831], [0.005, 1.793, 4.727], [1.53, 4.436, 4.724], [-4.622, 4.441, 4.714], [4.618, 4.44, 4.74], [-3.072, 1.78, 4.713], [-1.529, 4.433, 4.725], [0.005, 7.099, 4.715], [-6.16, 3.546, 5.332], [3.054, 3.549, 5.347], [-3.078, 3.559, 5.324], [-1.521, 6.197, 5.348], [-1.526, 0.911, 5.346], [0.002, 3.559, 5.41], [1.547, 6.212, 5.326], [-3.091, 3.586, 7.199], [-6.17, 3.515, 7.215], [1.58, 6.22, 7.206], [3.032, 3.548, 7.236], [-1.51, 6.18, 7.238], [-1.518, 0.929, 7.236], [0.007, 3.554, 7.364], [-3.121, 5.353, 7.795], [-4.605, 2.665, 7.778], [3.123, 5.354, 7.805], [-1.541, 7.94, 7.81], [-1.6, 2.745, 7.948], [1.503, 2.561, 7.963], [0.106, 5.353, 7.952], [-3.36, 5.69, 9.638], [-4.519, 2.68, 9.614], [3.528, 5.384, 9.654], [-1.758, 7.549, 9.652], [-1.879, 3.087, 9.891], [1.371, 2.106, 9.918], [0.558, 5.474, 9.903], [2.301, 3.924, 10.808], [-0.838, 1.336, 10.81], [-1.491, 5.379, 10.764], [-6.213, 2.481, 11.028], [-3.623, 1.314, 11.382], [-4.013, 4.239, 11.385], [-0.063, 3.568, 11.592], [4.348, 4.436, 12.335], [-2.195, 2.956, 12.487], [1.49, 1.98, 12.439], [0.503, 5.729, 12.465], [-1.826, 5.29, 13.158], [-0.779, 1.182, 13.212], [2.128, 4.125, 13.254], [-4.843, 2.654, 13.264], [-4.11, 4.943, 13.97], [-0.212, 3.516, 14.051], [-0.939, 7.419, 14.104], [3.011, 6.278, 13.916], [1.366, 1.751, 14.816], [-2.53, 3.097, 14.842], [4.418, 4.418, 14.775], [0.6, 5.738, 14.844], [-1.735, 5.31, 15.604], [2.097, 3.954, 15.73], [-4.881, 2.614, 15.732], [-0.946, 1.329, 15.677], [-4.023, 4.844, 16.474], [-0.205, 3.553, 16.522], [-0.999, 7.501, 16.546], [2.914, 6.206, 16.435], [1.344, 1.753, 17.216], [-2.471, 3.087, 17.382], [4.376, 4.395, 17.329], [0.656, 5.77, 17.33], [-0.962, 1.287, 18.147], [-4.788, 2.638, 18.162], [2.124, 3.963, 18.164], [-1.7, 5.321, 18.126], [-3.944, 4.901, 18.973], [-0.264, 3.508, 19.026], [-0.945, 7.485, 19.055], [2.884, 6.185, 18.929], [1.399, 1.758, 19.627], [-2.518, 3.059, 19.878], [4.436, 4.434, 19.845], [0.609, 5.703, 19.828], [-0.863, 1.309, 20.583], [-4.85, 2.609, 20.645], [2.138, 3.931, 20.65], [-1.706, 5.302, 20.484]]}}], "notes_on_the_results": {"notes": ["the search could add or remove atoms at the chemical potentials given, as if from a reservoir, and the interface energy includes what that gained; had the two crystals been their only source, with pure elements left over, the same cells would give 2.21 J/m², or less if those elements reacted in turn"]}, "run_times": ["structure search with the learned potential PET-MAD (187 atoms): 980 s on 16 vCPUs (AMD EPYC).", "r²SCAN relaxation in our DFT code (187 atoms): 390 s on 16 vCPUs (Intel Xeon).", "r²SCAN single point in our DFT code (187 atoms): 2,774 s on 16 vCPUs (Intel Xeon)."]}